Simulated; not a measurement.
{"formula": "Ba2YFeO5", "space_group": "P2_1/c", "property": "electric field gradients and quadrupole couplings", "method": {"name": "r²SCAN+U (U = 2.5 eV on Fe)", "program": "dft", "known_error": "In our tests on 74 crystals, none a known magnet or with a U, 83 quadrupole couplings lay typically 10% from the measured ones, but small ones can be far off, and in four salts with nearly degenerate d orbitals Fe's Mössbauer splittings were mostly 1.6 to 3 times too large."}, "notes": ["The gradients are for atoms at rest. Vzz is the tensor's principal value of largest size. A coupling is the size of eQVzz/h, for the isotope's tabulated quadrupole moment Q (Stone, IAEA, INDC(NDS)-0833, 2021). A site's number counts its element's sites in the structure's order.", "The gradients are those of the magnetic state, whose order, uneven filling of the orbitals or slight distortion can give a site a gradient or an asymmetry that the structure's symmetry forbids. Where it makes a site's atoms differ, the largest is given. An NQR line leaves out the hyperfine field of that order, which would split it.", "The remaining notes are on the crystal's structure and ground state.", "In our tests on oxides, the gap in r²SCAN with a U missed measured ones by 0.5 eV on average, and was about as often too wide as too narrow.", "r²SCAN+U can choose the wrong magnetic order, or give one to a crystal that really has none."], "caution": "Some of these results are doubtful; see the notes after them.", "structure": {"cell": {"a": 7.837, "b": 6.085, "c": 14.631, "beta": 120.41}, "sites": [["Ba", "4e", 0.1127, 0.241, 0.1184], ["Ba", "4e", 0.366, 0.738, 0.3479], ["Y", "4e", 0.138, 0.2516, 0.87], ["Fe", "4e", 0.3411, 0.7353, 0.0837], ["O", "4e", 0.0289, 0.5507, 0.7751], ["O", "4e", 0.1588, 0.735, 0.6314], ["O", "4e", 0.2555, 0.5492, 0.4761], ["O", "4e", 0.2899, 0.046, 0.5212], ["O", "4e", 0.3858, 0.2343, 0.8226]], "relaxed_in": "r²SCAN+U (U = 2.5 eV on Fe)", "starting_structure": "a calculated one from the Materials Project"}, "values": {"sites": {"Ba1": {"Vzz_1e21_V_per_m2": 9.18, "asymmetry": 0.59, "isotope": "137Ba", "quadrupole_coupling_size_MHz": 52.4, "highest_NQR_line_MHz": 27.7}, "Ba2": {"Vzz_1e21_V_per_m2": -11.0, "asymmetry": 0.93, "isotope": "137Ba", "quadrupole_coupling_size_MHz": 62.8, "highest_NQR_line_MHz": 35.7}, "Y": {"Vzz_1e21_V_per_m2": 8.85, "asymmetry": 0.34}, "Fe": {"Vzz_1e21_V_per_m2": -3.61, "asymmetry": 0.84}, "O1": {"Vzz_1e21_V_per_m2": -2.21, "asymmetry": 0.48, "Vzz_axis": "towards a neighbouring Y", "isotope": "17O", "quadrupole_coupling_size_MHz": 1.37, "highest_NQR_line_MHz": 0.393}, "O2": {"Vzz_1e21_V_per_m2": 2.17, "asymmetry": 0.27, "Vzz_axis": "at 19° to its shortest bond (to Fe)", "isotope": "17O", "quadrupole_coupling_size_MHz": 1.34, "highest_NQR_line_MHz": 0.398}, "O3": {"Vzz_1e21_V_per_m2": 1.81, "asymmetry": 0.53, "Vzz_axis": "towards a neighbouring Fe", "isotope": "17O", "quadrupole_coupling_size_MHz": 1.12, "highest_NQR_line_MHz": 0.321}, "O4": {"Vzz_1e21_V_per_m2": 1.71, "asymmetry": 0.23, "Vzz_axis": "towards a neighbouring Fe", "isotope": "17O", "quadrupole_coupling_size_MHz": 1.06, "highest_NQR_line_MHz": 0.315}, "O5": {"Vzz_1e21_V_per_m2": 1.69, "asymmetry": 0.34, "Vzz_axis": "at 23° to its shortest bond (to Fe)", "isotope": "17O", "quadrupole_coupling_size_MHz": 1.05, "highest_NQR_line_MHz": 0.307}}}, "ground_state": {"method": "r²SCAN+U", "program": "dft", "energy_above_hull_meV_per_atom": 0, "magnetic_order": "antiferromagnetic"}, "notes_on_the_results": {"notes": ["By Löwdin's projections, O1's p orbital along the axis of Vzz holds 1.68 electrons, and the two across it 1.66 each on average; O2's p orbital along the axis of Vzz holds 1.66 electrons, and the two across it 1.71 each on average; O3's p orbital along the axis of Vzz holds 1.66 electrons, and the two across it 1.70 each on average. These counts move charge from anions to cations, so they compare only between sites with like neighbours, and to about 0.03 electron. In our tests an imbalance of under 0.2 electron followed the gradient poorly.", "Where the asymmetry is near 1, Vzz's sign and axis say little."]}, "run_times": {"this_property": ["r²SCAN+U single point with electric field gradients (72 atoms, 48 k-points, spin-polarised): 13 min on 16 vCPUs (AMD EPYC).", "r²SCAN+U single point (72 atoms, 48 k-points, spin-polarised): 5.1 min on 32 vCPUs (AMD EPYC).", "Together these used 6.2 vCPU-hours."]}}